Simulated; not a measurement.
{"material": "amorphous Zn₀.₉Hf₀.₁O₁.₁ on Ge", "family": "amorphous insulators on silicon, germanium and other cubic channels", "design": {"channel": "Ge", "host": "Zn", "guest": "Hf", "share": 0.1, "nitrogen": 0}, "what": "band alignment of amorphous Zn₀.₉Hf₀.₁O₁.₁ and Ge(001), as the mean of 10 stacks", "method": "A stack is periodic, with two abrupt interfaces on Ge(001), and has no native oxide, interlayer, hydrogen or fixed charge. The insulator has just enough extra anions to take the electrons of the faces' cut bonds. The insulator was melted and quenched between the faces by the learned potential PET-MAD, with every mass set to 25 u, under restraints that keep the channel whole, its back bonds free of anions, the anions apart and the film unpolarised. Then r²SCAN relaxed it for up to about eight steps at one k-point, with the channel's inner planes held, and lined up the two sides by the potentials at their atoms. The insulator's edges are medians over 6 cells of the glass alone, which PET-MAD quenched and r²SCAN relaxed. They are from PBE0 with 1/ε∞ of exact exchange, in one snapshot of PET-MAD's zero-point and 300 K vibrations. The channel's edges are HSE06's at r²SCAN's lattice, with the valence edge raised as spin–orbit coupling raises r²SCAN's. The code is our DFT code, but for the channel's lattice and spin–orbit shift and the glass's ε∞, which are VASP's. The optical permittivity is from r²SCAN in VASP.", "check_against_measurements": {"summary": "This method failed its check, against internal photoemission from one group on 12 channels and photoemission from seven groups on silicon. Between channels, a change in the insulator's conduction edge over the channel's valence edge was 0.68 eV off (root mean square), where 0.5 was allowed and predicting no change gives 0.70. A change of insulator was 0.69 eV off for electrons, against 0.64, and 0.87 for holes, against 0.92. Without silica, both were about twice as far off as predicting no change. Against internal photoemission, the conduction edges of insulators other than silica lay 0.5 eV too low on silicon, on average, and 0.5 eV too high on germanium. Barriers for holes were 0.7 eV too high on average, and Al₂O₃'s and HfO₂'s on silicon 0.9 to 2.3 eV too high. Nine of the alloy channels weren't compared, SiGe among them. The channel's gap, which the barrier for electrons subtracts, is unchecked, as are the density, the permittivity and the bonds.", "properties": {}}, "caveats": ["The potential feels no long-range field, and it sets where the ions near the interface end up, and so the interface's dipole. Melting eight pairs again in r²SCAN moved their mean barriers by up to 0.7 eV, and the standard errors leave that out.", "A stack has a gap if r²SCAN gives it over 0.3 eV at its one k-point. The others are averaged in, and the mean is unsound if they are the majority.", "By our own rule, a cell is partly crystallised if its cations' strongest Bragg peak is over half a perfect crystal's. Glassy ones have 0.15 to 0.4 of it, and some lie between.", "The hybrid's gaps of these glasses can miss those of real films by about 2 eV either way. Silica's is 9.9 eV against a measured 8.9 (Afanas'ev and Stesmans, 2000)."], "percent_of_stacks_with_a_gap": 80.0, "channel_gap_ev": 0.618, "values": {"electron_barrier_ev": 0.421, "hole_barrier_ev": 2.34, "insulator_gap_ev": 3.379, "density_g_cm3": 5.945, "optical_permittivity": 4.163}, "standard_errors_of_sampling": {"electron_barrier_ev": 0.108, "hole_barrier_ev": 0.108, "insulator_gap_ev": 0.072, "density_g_cm3": 0.023, "optical_permittivity": 0.04}, "standard_deviation_between_stacks_ev": 0.322, "with_the_glass_edges_from": {"r2scan": {"electron_barrier_ev": -0.148, "hole_barrier_ev": 1.203}, "hse06": {"electron_barrier_ev": 0.203, "hole_barrier_ev": 2.053}, "dielectric_dependent_pbe0_at_rest": {"electron_barrier_ev": 0.49, "hole_barrier_ev": 2.373}}, "partly_crystallised_but_counted_with_the_rest": {"stacks": "0 of 10", "cells_of_the_glass": "0 of 6"}, "definitions": "The barrier for holes is the channel's valence edge less the insulator's, and that for electrons is the insulator's conduction edge less the channel's. By our own rule, the glass's valence edge passes over one filled level for every 20 anions, which in oxides usually puts it 0.2 to 0.7 eV under the highest, and with nitrogen can put it further. Its conduction edge passes over up to as many empty levels that are spread over fewer than ten atoms.", "run_times": ["r²SCAN and HSE06 on the channel's crystal in our DFT code (8 atoms): 44 s on 16 vCPUs (Intel Xeon).", "melt, quench and vibrations of the glass with PET-MAD, 6 runs (134 atoms): 1,139 to 3,505 s each on 4 vCPUs (AMD EPYC, Intel Xeon).", "r²SCAN relaxation of the glass in our DFT code, 6 runs (134 atoms): 157 to 312 s each on 16 vCPUs (AMD EPYC, Intel Xeon).", "levels of the glass in our DFT code, once with HSE06 and twice with dielectric-dependent PBE0, 6 runs (134 atoms): 590 to 1,061 s each on 16 vCPUs (AMD EPYC, Intel Xeon).", "melt and quench of the insulator on the channel with PET-MAD, 10 runs (268 atoms): 628 to 1,783 s each on 16 vCPUs (AMD EPYC, Intel Xeon).", "r²SCAN relaxation of the stack in our DFT code, 10 runs (268 atoms): 298 to 1,654 s each on 16 vCPUs (AMD EPYC, Intel Xeon)."]}